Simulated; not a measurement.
{"formula": "La2PdGa8", "space_group": "P4/mmm", "property": "optical response and colour of a metal", "method": {"name": "r²SCAN", "program": "dft", "known_error": "In our tests on 21 metals, its reflectance near 633 nm missed the measured one by 4 percentage points in the median, but by 19 to 28 in copper, TiN and AuAl₂, and in an earlier test by 38 in VN."}, "notes": ["The spectrum is that of independent particles, without local fields or spin–orbit coupling. The free electrons' damping isn't calculated, but taken as 0.1 eV. The transitions between bands are smeared by 0.1 eV, and their lifetimes, which would smooth peaks and dips, are left out.", "A reflectance is a flat surface's at normal incidence, and the colour is that of its mirror reflection in daylight. They and ε are means over polarisations. The film is free-standing and has that mean ε, and the sunlight is AM1.5G. The sphere is far smaller than the wavelength, and a value for a range is a mean over photon energy. The dip is the lowest clear local minimum from 390 to 750 nm, and its place is only rough.", "r²SCAN misplaces the f levels of La, so the transitions from or to them are unreliable.", "The lowest plasmon is taken as the first energy at which ε₁ rises through zero with an ε₂ under 2, or under 5 if that zero is sharp. The strongest peak of energy loss can lie far higher. Over 8 eV ε₁ often grazes zero, so the plasmon can be many eV wide, and another zero could have counted. Its energy hasn't been tested against measurement."], "values": {"unscreened_plasma_energy_of_free_electrons_eV": 4.69, "least_unscreened_plasma_energy_over_polarisations_eV": 3.21, "polarisation_of_plasmon_and_onset": "across c", "lowest_plasmon_eV": 13.5, "interband_onset_eV": null, "reflectance_percent": {"450 nm": 69, "550 nm": 70, "633 nm": 68, "650 nm": 67}, "permittivity_at_633_nm": {"ε1": -11, "ε2": 31}, "dip_in_reflectance": {"wavelength_nm": 690, "reflectance_percent": 67}, "interband_ε2": {"0.5 eV": 97, "0.75 eV": 54, "1 eV": 42, "1.25 eV": 40, "1.5 eV": 34, "2 eV": 30, "3 eV": 9.5, "5 eV": 7.8}, "plasmonic_quality_−ε1/ε2_at_633_nm": 0.35, "colour_CIELAB": {"L*": 87, "a*": -2, "b*": 1, "C*": 2}, "sunlight_absorbed_by_an_opaque_piece_percent": 30, "daylight_through_a_10_nm_film_percent": 15, "width_of_hyperbolic_range_eV": 0.0, "absorption_of_a_small_sphere_in_water_um2_per_um3": {"400 to 700 nm": 14, "700 to 1350 nm": 3.6}, "mean_interband_ε2_from_800_to_2500_nm": 50}, "structure": {"cell": {"a": 4.438, "c": 11.509}, "sites": [["La", "2g", 0, 0, 0.3056], ["Pd", "1a", 0, 0, 0], ["Ga", "2e", 0, 0.5, 0.5], ["Ga", "2h", 0.5, 0.5, 0.2899], ["Ga", "4i", 0, 0.5, 0.1172]], "relaxed_in": "r²SCAN", "starting_structure": "a calculated one from the Open Quantum Materials Database"}, "ground_state": {"method": "r²SCAN", "program": "dft", "energy_above_hull_meV_per_atom": 156, "magnetic_order": "none"}, "notes_on_the_results": {"notes": ["The free electrons' plasma energy is 4.69 eV (5.3 across c and 3.2 along c). The plasmon is given for light polarised across c, where the crystal conducts best. With the transitions between bands, the lowest plasmon lies at 13.50 eV, where that polarisation's ε₁ rises through zero and ε₂, with the free electrons' part, is 0.34.", "For light polarised across c, the ε₂ of the transitions between bands is already over 1 at 0.3 eV, the lowest energy that is looked at, so no onset is given. A clear window, in which it stays under 1 just above the plasmon, is looked for only where the plasmon lies under 5 eV.", "At 633 nm, depending on the polarisation, it reflects 70% across c and 65% along c, a contrast of 4 points by the unrounded values.", "The absorption of a small sphere of it in water has no strong, clear peak between 0.5 and 5 eV, but rises to 66 μm² per μm³ by 5 eV. The sphere's plasmon needs ε₁ near −3.5 and a small ε₂.", "From 0.62 eV to 0.90 eV, ε₁ is negative for one polarisation and positive for another, and that is the widest of several such stretches. But to count as hyperbolic it has to be larger in size than ε₂ in both, and no such range is 0.05 eV wide. Within that stretch it comes nearest at 0.76 eV, where ε is −58 + 54i across c and 9.9 + 68i along c."]}, "run_times": {"this_property": ["r²SCAN single point with independent-particle optics (11 atoms, 256 k-points, 128-point k-mesh for the optics, 168 bands, k·p interpolation between the k-points): 2.4 min on 4 vCPUs (Intel Xeon)."]}}